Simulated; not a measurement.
{"formula": "Ba3Ga3N5", "space_group": "P-1", "property": "refractive index and optical absorption", "method": {"name": "r²SCAN by independent particles, moved to HSE06's gap, without excitons, local fields, phonons or spin–orbit coupling", "program": "dft", "known_error": "In our tests on 54 crystals with direct gaps over 1.2 eV, it missed the refractive index measured below the gap by 3% on average, while Abbe numbers were about a quarter too high, and absorption near the edge was often only half the measured."}, "notes": ["The onsets share the error of HSE06's gap. In our tests on 150 semiconductors to which it gave 1 to 4 eV, HSE06 missed the measured gap by 0.3 eV on average, and was up to about 1 eV too narrow in ionic ones.", "The remaining notes are on the crystal's structure and ground state.", "The gap in r²SCAN is typically 20 to 30% too narrow, by our tests."], "structure": {"cell": {"a": 6.045, "b": 7.589, "c": 8.92, "alpha": 108.66, "beta": 101.88, "gamma": 95.68}, "sites": [["Ba", "2i", 0.1565, 0.1618, 0.211], ["Ba", "2i", 0.1702, 0.3592, 0.8756], ["Ba", "2i", 0.3155, 0.9182, 0.6095], ["Ga", "2i", 0.207, 0.466, 0.5742], ["Ga", "2i", 0.3887, 0.6137, 0.287], ["Ga", "2i", 0.4122, 0.8184, 0.9765], ["N", "2i", 0.123, 0.5503, 0.3868], ["N", "2i", 0.2755, 0.722, 0.1225], ["N", "2i", 0.2763, 0.0221, 0.9175], ["N", "2i", 0.3325, 0.2331, 0.5395], ["N", "2i", 0.4443, 0.611, 0.7782]], "relaxed_in": "r²SCAN", "starting_structure": "a guess, made by putting other elements into another crystal's structure, and relaxing or resizing it with learned potentials"}, "values": {"refractive_index_at_long_wavelengths": 2.42, "electronic_permittivity": 5.87, "refractive_index_at_589_nm": 2.58, "refractive_index_at_589_nm_by_polarisation": {"at 37° from b": 2.52, "at 46° from a": 2.58, "at 33° from c": 2.65}, "birefringence_at_long_wavelengths": 0.087, "birefringence_at_589_nm": 0.133, "abbe_number": null, "onset_of_direct_absorption_at_1_per_μm_eV": 2.64, "onset_above_band_gap_eV": 0.31, "onset_of_direct_absorption_at_10_per_μm_eV": 3.42, "direct_absorption_at_589_nm_per_μm": 0, "efficiency_of_an_ideal_solar_cell_0.5_μm_thick_by_direct_absorption_percent": 10.0}, "ground_state": {"method": "r²SCAN", "program": "dft", "energy_above_hull_meV_per_atom": 26, "magnetic_order": "none"}, "notes_on_the_results": {"notes": ["Every transition is moved up by 0.65 eV, which makes the least direct gap 2.43 eV, as in HSE06. The band gap in HSE06 is 2.33 eV, and without phonons nothing is absorbed between the two.", "The transition across r²SCAN's least direct gap, at Γ, is allowed: its Kane energy 2|p|²/m is 1.13 eV, as a mean over polarisations.", "Some polarisation reaches 1 per μm at 2.46 eV, and at 2.84 eV all of them do, a spread of 0.38 eV. The first polarisation lies at 44° from b and the last at 52° from a, 82° apart.", "Up to 9 eV, the mean ε₂, smoothed by 0.1 eV, has a peak of 6.9 at 5.8 eV.", "The mean index rises by 0.1704 from 656 to 486 nm, for an Abbe number of 9.3, which doesn't count, since the crystal absorbs at or near those wavelengths.", "Sunlight (AM1.5G) offers 8.4 mA/cm² above the band gap of 2.33 eV, of which a film 500 nm thick on a mirror, with no reflection at its front, absorbs 5.4 by direct transitions. With only the radiative loss of a perfect absorber with that gap, a film's efficiency would be 10.0%.", "The remaining notes are on the crystal's structure and ground state.", "Another structure of this formula, a measured one (COD 4001634) in space group C2/c, lies 18 meV per atom below the crystal."]}, "run_times": {"this_property": ["HSE06 single point with band energies (22 atoms, 30 k-points, bands at 8 k-points): 45 s on 16 vCPUs (Intel Xeon).", "r²SCAN single point with independent-particle optics (22 atoms, 48 k-points, 200 bands, k·p interpolation between the k-points): 38 s on 16 vCPUs (AMD EPYC).", "r²SCAN single point with independent-particle optics (22 atoms, 48 k-points, 1 k-point for the optics, 64 empty bands): 19 s on 16 vCPUs (AMD EPYC).", "Together these used 27 vCPU-minutes."]}}